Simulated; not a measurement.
{"formula": "Ba3FeRu2O9", "space_group": "P6_3/mmc", "property": "lattice thermal conductivity", "of": {"temperature_K": 300}, "method": {"name": "the phonons' Boltzmann equation with three-phonon, four-phonon and isotope scattering but none by electrons or spins, and wave-like tunnelling between branches, on forces from r²SCAN+U", "program": "The DFT code, phono3py 4.13 and FourPhonon 1.3, with our own scripts for the force constants", "known_error": "In our test on six metals, against the lattice's part in published calculations that have the electrons' scattering, three came within 15% and three were about 2 to 4 times too high, and four carbides and nitrides that we checked for their high values were 4 to 9 times too high."}, "notes": ["The crystal is taken as perfectly ordered, and any mixing of its elements on one kind of site, as in a solid solution, would usually lower the conductivity, and greatly if their masses differ widely.", "The conductivity is a mean over directions, for the perfect lattice as it is at 0 K, whether or not that survives to this temperature.", "The force constants were fitted to the forces in 44 randomly displaced supercells, without the long-range forces of Born charges, which need a gap.", "The forces are those of the antiferromagnetic state that was calculated, at 0 K. Heat that the spins carry is left out, and so is their scattering of phonons. That scattering would lower the lattice's part, above all where the spins are disordered.", "The strongest bonds set the cubic forces' share, which says little of a loosely held atom.", "The carriers' medians are weighted by the heat that each mode carries, and that of the free path needn't be the product of the other two. These medians follow whichever modes still carry the heat, so more scattering can raise them.", "Branches are counted from the lowest at each wavevector.", "The phonons' mesh has 147 wavevectors, and a listed mode's share of the heat is that of all its equivalent wavevectors together. The modes nearest Γ also stand for the longer waves that the mesh misses, so their shares, and those of the lowest frequencies, depend on the mesh.", "Tunnelling between branches is in the conductivity, and is left out of the shares of the heat and of the medians.", "An element's sites are numbered in the order in which the structure lists them.", "The heat capacity and the diffusivity too are the vibrations' alone.", "The supercells' electrons are smeared by 0.2 eV, which weakens any anomaly that comes from the Fermi surface.", "Wavevectors q are in the reciprocal axes of the conventional cell.", "The remaining notes are on the crystal's structure and ground state.", "r²SCAN+U can choose the wrong magnetic order, or give one to a crystal that really has none."], "caution": "Some of these results are doubtful; see the notes after them.", "structure": {"cell": {"a": 5.74, "c": 14.146}, "sites": [["Ba", "2b", 0, 0, 0.25], ["Ba", "4f", "1/3", "2/3", 0.0897], ["Fe", "2a", 0, 0, 0], ["Ru", "4f", "1/3", "2/3", 0.6557], ["O", "6h", 0.5144, 0.0288, 0.25], ["O", "12k", 0.1689, 0.3378, 0.5813]], "relaxed_in": "r²SCAN+U (U = 2.5 eV on Fe)", "starting_structure": "a calculated one from the Materials Project"}, "values": {"conductivity_W_per_m_K": 3.7, "conductivity_by_axis_W_per_m_K": {"a": 3.6, "b": 3.6, "c": 3.7}, "isotopically_pure_conductivity_W_per_m_K": 3.7, "conductivity_in_100_nm_grains_W_per_m_K": 2.8, "frequency_below_which_heat_is_carried_in_100_nm_grains_cm-1": {"50%": 66, "90%": 214}, "percent_of_heat_by_the_lowest_three_branches_in_100_nm_grains": 49, "lattice_thermal_diffusivity_mm2_per_s": 1.4, "isochoric_heat_capacity_MJ_per_m3_K": 2.54, "heat_carriers": {"median_free_path_nm": 27, "median_speed_km_per_s": 2.7, "median_lifetime_ps": 9.1, "percent_of_heat_capacity_that_carries_half_the_heat": 0.76}, "frequency_below_which_heat_is_carried_cm-1": {"50%": 58, "90%": 178}, "percent_of_heat_by_frequency_cm-1": {"0 to 50": 29, "50 to 100": 49, "100 to 150": 7, "150 to 200": 6, "200 to 250": 2, "250 to 300": 2, "over 300": 4}, "percent_of_heat_by_branch": {"1": 16, "2": 22, "3": 20, "4": 5, "5": 8, "6": 1, "7 to 90": 28}, "modes_that_carry_the_most_heat": [{"branch": 3, "at": "q = (1/7, 0, 0)", "equivalent_wavevectors": 6, "frequency_cm-1": 54, "speed_km_per_s": 5.1, "lifetime_ps": 17, "percent_of_heat": 10.4}, {"branch": 2, "at": "q = (1/7, 0, 1/3)", "equivalent_wavevectors": 12, "frequency_cm-1": 41, "speed_km_per_s": 3.0, "lifetime_ps": 23, "percent_of_heat": 8.3}, {"branch": 5, "at": "q = (1/7, 0, 1/3)", "equivalent_wavevectors": 12, "frequency_cm-1": 64, "speed_km_per_s": 4.4, "lifetime_ps": 9.7, "percent_of_heat": 7.5}, {"branch": 1, "at": "q = (1/7, 0, 1/3)", "equivalent_wavevectors": 12, "frequency_cm-1": 39, "speed_km_per_s": 3.0, "lifetime_ps": 15, "percent_of_heat": 5.3}, {"branch": 2, "at": "q = (1/7, 0, 0)", "equivalent_wavevectors": 6, "frequency_cm-1": 31, "speed_km_per_s": 3.1, "lifetime_ps": 20, "percent_of_heat": 4.8}, {"branch": 3, "at": "q = (0, 0, 1/3)", "equivalent_wavevectors": 2, "frequency_cm-1": 45, "speed_km_per_s": 5.1, "lifetime_ps": 22, "percent_of_heat": 4.2}, {"branch": 1, "at": "q = (1/7, 0, 0)", "equivalent_wavevectors": 6, "frequency_cm-1": 28, "speed_km_per_s": 2.8, "lifetime_ps": 15, "percent_of_heat": 2.8}, {"branch": 2, "at": "q = (1/7, 1/7, 1/3)", "equivalent_wavevectors": 12, "frequency_cm-1": 57, "speed_km_per_s": 2.7, "lifetime_ps": 9.0, "percent_of_heat": 2.1}], "heat_capacity_weighted_anharmonic_linewidth_percent_of_frequency": 2.0, "cubic_forces_at_classical_thermal_displacements_percent_of_harmonic": 18, "four_phonon_percent_of_heat_carrying_phonons_scattering": 5, "tunnelling_percent_of_conductivity": 10}, "ground_state": {"method": "r²SCAN+U", "program": "dft", "energy_above_hull_meV_per_atom": 0, "magnetic_order": "antiferromagnetic"}, "notes_on_the_results": {"notes": ["Those differ slightly, which adds to the error of any difference between the runs, and can by itself fail a check.", "In r²SCAN+U the crystal has no gap, or one of under 0.1 eV. Heat that electrons carry, which is most of a good metal's, is left out, and so is their scattering of phonons. In our test, InAs, InSb and black phosphorus, whose calculated gaps are under 0.1 eV, came within 13% of their measured conductivities. Cu, TiC and θ-TaN came within 15% of the lattice's part in published calculations that have that scattering, but W was 4 times as high. Al was about 2 to 3.5 times as high as published even without it. TiN, HfN, TaC and NbC, which were checked for their high values, were 4 to 9 times as high as published lattice parts.", "The conductivity would be 5% higher without four-phonon scattering, and unchanged in the relaxation-time approximation.", "Our own correction for the longest sound waves, which phono3py's mesh samples poorly, gives 16% of the conductivity.", "The grains' walls are taken to scatter every phonon. The conductivity in grains includes 0.38 W/(m K) of tunnelling, which was calculated again with the walls' scattering added to the modes' widths.", "Tunnelling isn't calculated again for the mean values without four-phonon scattering and with one isotope of each element, but is held at 0.38 W/(m K).", "By the fitted force constants, the lowest optical mode at Γ is 64 cm⁻¹, moving the atoms mostly perpendicular to c, with 57% of its kinetic energy on Ba (57% on Ba2), 18% on O (16% on O2), 15% on Ru and 10% on Fe; and the lowest mode of the waves that double the cell, at A, is 35 cm⁻¹, moving the atoms mostly perpendicular to c, with 53% of its kinetic energy on Ba (36% on Ba2 and 17% on Ba1), 22% on Ru and 17% on O (12% on O2). Under 40 cm⁻¹ the fit can be off by tens of cm⁻¹, and can hide a weak instability. A mode can be low because its atoms are heavy, so these shares needn't show which atom is held most loosely.", "A separate calculation of its harmonic spectrum, by frozen waves, found no imaginary mode at its own wavevectors.", "The remaining notes are on the crystal's structure and ground state.", "The Ru ions lie on a symmetry axis and, by a rough count from the net moment, may have their d level partly filled, and no run started from a Jahn–Teller distortion that alternates from ion to ion. So r²SCAN+U could have missed a gap that needs such a distortion, or an order of the orbitals or charges.", "The ground state's Fermi level lies about 0.2 eV above a gap of about 0.6 eV, with 2 electrons between them for every 30 atoms.", "The crystal comes out as a metal with its U, which suits insulators: a U favours moments, and an order of charges or orbitals that would open a gap can be missed.", "The ground state leaves out spin–orbit coupling, which is strong on Ru, and can change or remove the moments, and with them the order and any gap."]}, "run_times": {"this_property": ["Drawing of randomly displaced supercells: 2 s on 4 vCPUs (AMD EPYC).", "r²SCAN+U single point, 43 runs (spin-polarised): from 1.8 min (90 atoms, 18 k-points) to 17 min (150 atoms, 36 k-points) on 16 vCPUs, summing to 4.0 h.", "r²SCAN+U single point (90 atoms, 18 k-points, spin-polarised): 13 min on 32 vCPUs (Intel Xeon).", "r²SCAN+U single point (150 atoms, 10 k-points, spin-polarised): 83 min on 16 vCPUs (AMD EPYC).", "r²SCAN+U single point, 3 runs (spin-polarised): from 29 min (120 atoms, 20 k-points) to 2.1 h (150 atoms, 10 k-points) on 32 vCPUs, summing to 3.1 h.", "r²SCAN+U single point, with its SCF unconverged (150 atoms, 10 k-points, spin-polarised): 1.9 h on 16 vCPUs (AMD EPYC).", "phono3py and FourPhonon, phonon Boltzmann transport with three-phonon scattering and randomly sampled four-phonon processes, after a fit of force constants to given forces (30 atoms, 147 three-phonon q-points): 2.6 min on 16 vCPUs (Intel Xeon).", "Together these used 223 vCPU-hours."]}}